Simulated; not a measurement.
{"formula": "MoNiCu", "space_group": "P-6m2", "property": "relaxed structure and formation energy", "method": {"name": "r²SCAN", "program": "dft", "known_error": "On alloys and other crystals with few anions or none in our tests, it missed measured formation enthalpies by 0.05 eV per atom and volumes by 1.5% on average. Its competing phases and elements may have used any of our builds. Put on one zero, their energies agreed within 0.13 meV per atom in nine of ten, but about one magnetic run in fifty ended in another state."}, "notes": ["A learned potential took the relaxation's first steps, and DFT finished it. No distortion of lower symmetry was looked for, except any that an order of spins or orbitals brings, so the crystal may be unstable against one.", "The hull is built from a list of measured and predicted phases of these elements, in the same method. Most of those were relaxed by a learned potential and then loosely by DFT, which in a few left the potential's cell as it was.", "In our tests the cohesive energies of 22 transition metals missed by 0.4 eV per atom on average, and a compound carries its elements' errors in proportion.", "The states at the Fermi level are averaged over about 0.1 eV.", "The formation energy is relative to bcc Mo, ferromagnetic fcc Ni and fcc Cu.", "Our list of phases has no other structure of this formula, so none was compared."], "values": {"formation_energy_eV_per_atom": 0.062, "energy_above_hull_meV_per_atom": 86, "cohesive_energy_eV_per_atom": 4.66, "band_gap_eV": 0.0, "states_at_fermi_level_per_eV_per_atom": 0.37, "unenhanced_sommerfeld_coefficient_mJ_per_K2_per_mol_of_atoms": 0.88, "density_g_per_cm3": 9.82, "volume_Å3_per_atom": 12.3, "magnetic_order": "none", "dimensions_of_bonding": 3, "is_polar": false, "nearest_neighbours_Å": {"Ni–Cu": 2.38, "Mo–Mo": 2.51}, "neighbours": {"Mo": "2 Mo at 2.51 Å, 6 Cu at 2.69 Å and 6 Ni at 2.69 Å", "Ni": "3 Cu at 2.38 Å, 2 Ni at 2.51 Å and 6 Mo at 2.69 Å", "Cu": "3 Ni at 2.38 Å, 2 Cu at 2.51 Å and 6 Mo at 2.69 Å"}, "lowest_mixture_of_other_formulas": [{"formula": "MoNi3", "space_group": "Pmmn", "share_of_atoms": 0.444, "formation_energy_eV_per_atom": -0.054, "structure_is_from": "the Materials Project"}, {"formula": "Cu", "share_of_atoms": 0.333}, {"formula": "Mo", "share_of_atoms": 0.222}], "energy_above_that_mixture_meV_per_atom": 86}, "structure": {"cell": {"a": 4.121, "c": 2.509}, "sites": [["Mo", "1a", 0, 0, 0], ["Ni", "1d", "1/3", "2/3", 0.5], ["Cu", "1f", "2/3", "1/3", 0.5]], "relaxed_in": "r²SCAN", "before_relaxation": {"source": "a calculated one from the Alexandria database", "space_group": "P-6m2", "cell": {"a": 4.165, "c": 2.541}, "sites": [["Mo", "1a", 0, 0, 0], ["Ni", "1d", "1/3", "2/3", 0.5], ["Cu", "1f", "2/3", "1/3", 0.5]]}}, "notes_on_the_results": {"notes": ["No lower state came from starting with parallel or opposed spins."]}, "run_times": {"relaxation_and_ground_state": ["The learned potential PET-OMat, first guess at the structure, which DFT may not use (3 atoms): 7 s on 4 vCPUs (AMD EPYC).", "r²SCAN single point, 9 runs: from 5 s (3 atoms, 1,400 k-points, light settings) to 30 s (6 atoms, 700 k-points, spin-polarised, light settings) on 4 vCPUs (Intel Xeon), summing to 2.1 min.", "r²SCAN relaxation, 2 runs (3 atoms): 16 s (1,215 k-points, 6 steps) and 30 s (6,656 k-points, 5 steps) on 4 vCPUs (Intel Xeon).", "r²SCAN single point with band energies (3 atoms, 1,600 k-points, bands at 428 k-points): 21 s on 4 vCPUs (Intel Xeon).", "Together these used 13 vCPU-minutes."]}}